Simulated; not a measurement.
{"formula": "InGa4S7", "space_group": "Pmn2_1", "property": "vacancy", "of": {"defect": "In vacancy", "charge": 0}, "method": {"name": "r²SCAN+rVV10 supercell, relaxed in a fixed cell", "program": "dft", "known_error": "In 25 pure metals the vacancy's energy was 0.3 eV from the measured one on average and up to 1.1 eV off, and five vacancies other than O's in compounds with a gap were 0.2 to 1.1 eV too low; no alloy or metallic compound was checked, and of magnetic compounds only two oxides, whose O vacancies were 0.3 and 0.9 eV too high."}, "notes": ["Only the neutral defect was calculated, though in a crystal with a gap a charged one may cost less.", "The remaining notes are on the crystal's structure and ground state.", "r²SCAN+rVV10 can choose the wrong magnetic order, or give one to a crystal that really has none."], "caution": "The crystal's structure or ground state is in some doubt; see the notes after the results.", "structure": {"cell": {"a": 14.892, "b": 6.299, "c": 5.989}, "sites": [["In", "2a", 0, 0.0518, 0], ["Ga", "4b", 0.1234, 0.3447, 0.4802], ["Ga", "4b", 0.2442, 0.8215, 0.4873], ["S", "2a", 0, 0.1445, 0.5688], ["S", "4b", 0.1179, 0.6756, 0.6042], ["S", "4b", 0.1236, 0.3301, 0.0949], ["S", "4b", 0.2522, 0.1721, 0.5986]], "relaxed_in": "r²SCAN+rVV10", "starting_structure": "a calculated one from the Alexandria database"}, "values": {"formation_energy_with_its_atom_put_in_its_element_eV": null, "element_as": null, "change_of_net_moment_muB": null}, "ground_state": {"method": "r²SCAN+rVV10", "program": "dft", "energy_above_hull_meV_per_atom": 83, "magnetic_order": "antiferromagnetic"}, "notes_on_the_results": {"notes": ["Its energy isn't settled. Of the 69 atoms over 5.2 Å away, it moves 5 by more than the 0.5 Å that is allowed. The largest such move is In's 1.32 Å, so the supercell may be too small for it, or the crystal unstable. The crystal itself has a lower form, into which the defect lets it relax. With the atom put back, the supercell of 96 atoms relaxes to 8 meV per atom under the crystal, or 0.72 eV in all. There In has moved furthest, by 1.34 Å, and to within 0.1 Å the space group is Pm. In a supercell of 96 atoms that repeats every 12.0 Å, the calculation gave 1.71 eV for the vacancy, against fcc In (space group Fm-3m). The vacancy is set against the supercell relaxed without it, which lies 0.72 eV under the undistorted crystal. The cell's net moment changed by 1.00 μB. A lone vacancy's energy in this crystal may be very different, so nothing here counts as a value. A learned potential (PET-OMat) gave DFT its first guess. Four further starting structures for DFT had a new bond between two of the vacancy's anions, or one anion moved into the empty site. Those gave no clearly lower form.", "The remaining notes are on the crystal's structure and ground state.", "Where a spin is spread over several atoms, as here, the gap in r²SCAN+rVV10 was typically about half of HSE06's in our tests."]}, "run_times": {"this_property": ["The learned potential PET-OMat, relaxations of a supercell with a vacancy (95 atoms, 1 defect position): 2.4 min on 16 vCPUs (AMD EPYC).", "r²SCAN+rVV10 relaxation in a fixed cell, 7 runs (4 k-points, spin-polarised): from 2.4 min (96 atoms, 10 steps) to 15 min (95 atoms, 18 steps) on 16 vCPUs, summing to 44 min.", "r²SCAN+rVV10 single point, 5 runs (spin-polarised): from 22 s (48 atoms, 8 k-points) to 3.4 min (96 atoms, 24 k-points) on 16 vCPUs (AMD EPYC), summing to 9.2 min.", "Together these used 15 vCPU-hours.", "Its runs, timed or not, include those on the perfect crystal, but not any shared ones behind its element's energy."]}}